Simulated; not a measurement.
{"film": "amorphous In–Ga–Zn oxide (In:Ga:Zn = 2:3:1)", "defect": "none", "method": "Plane-wave PAW DFT in VASP 6.6.1, with the potentials In_d, Ga_d_GW, Zn, O and H, at 450 eV, in a periodic amorphous cell of about 72 metal atoms, made self-consistent at the one k-point (¼, ¼, ¼). Each run begins with a rough one in PBEsol, which in a charged cell gives a BRMIX warning, as it starts from neutral atoms. Every run is a single point at a structure that r²SCAN relaxed in our DFT code, in a cell that a learned potential had quenched. The O K edge is the absorption of X-rays by one O's 1s electron, in the dipole approximation, as the mean of three polarisations. The cell is made self-consistent, without spin, with a whole 1s electron or half of one taken from that O and from the cell, in the meta-GGA r²SCAN or LAK. With that density held, the empty levels are found at four special k-points. A line's energy is its level, plus the cost in total energy of the whole hole in the same functional, plus one constant for each method, which puts crystalline ZnO's highest peak at 537.6 eV, the median of seven published spectra, which span 1.1 eV. Lines are Gaussians, 1 eV wide at half height, and there are no vibrations or excitations of a second electron. Everything is for 528 to 548 eV. The edge is where the cross-section first reaches 0.25 Mb, the mean energy is weighted by it, and a peak is a maximum that stands out by 3% of the highest. An initial-state shift is the depth of r²SCAN's 1s level with no hole, less the mean in the perfect cell. The O were drawn at random. In, Ga and Zn count as bonded to O within 2.65, 2.35 and 2.5 Å, and to H within 2.45, 2.2 and 2.25, and H to O within 1.3.", "film's_making": "The film is modelled by 8 cubic, periodic and stoichiometric cells of 174 atoms, with no surface and no hydrogen of their own. A learned potential cooled each from a melt, at 10 K/ps from 1,900 to 700 K, at no pressure. r²SCAN relaxed the cells to zero pressure, though a cube keeps a shear stress of about 1 GPa, and aged them: it put a vacancy (neutral, and +2) or a proton at each O, or a hydride beside each metal atom, relaxed, undid that and relaxed again, and kept any form that was over 0.04 eV lower with no O–O or metal–metal bond. A wider search can still find lower ones. A sputtered or ALD film isn't made so, and its structure may differ.", "known_errors": "At three sites in r²SCAN with a whole hole, a 3×3×3 mesh in place of the four k-points changed the cross-section by 1% on average, and moved the edge and peaks by at most 0.1 eV, though a faint peak can come or go. No larger cell was tried, and no second code has repeated a spectrum.", "lab_check": "Six measured peaks of crystalline β-Ga₂O₃, In₂O₃ and Mg(OH)₂ were compared with our nearest ones. On the scale that we had fixed beforehand, from the highest peaks of ZnO and MgO, r²SCAN's with a whole hole were 1.0 eV off on average, or 30% of the peaks' spacing, which misses our bar of 15%. That matched different peaks of MgO, so after seeing the spectra we set the scale here on ZnO alone. On it the miss is 0.5 eV (15%) with a whole hole in either functional, which is no fresh test. Half a hole does as well on the oxides, but gives no separate first peak in the hydroxide. The heights weren't checked, and we found no measured spectrum of a film like these or of a defect.", "series": "O K edges: perfect cells of amorphous In–Ga–Zn oxide (In:Ga:Zn = 2:3:1)", "cell": {"name": "cell 3", "atoms": "In24 Ga36 Zn12 O102", "side_Å": 12.95, "film's_density_g/cm³": 5.81}, "atoms": [{"O": "atom 131", "neighbours_(and_how_many_O_each_metal_has)": "Ga at 1.85 Å (4 O), Zn at 2.11 Å (5 O), In at 2.13 Å (6 O), In at 2.24 Å (6 O)", "initial-state_shift_in_r²SCAN_eV": -0.15, "cross-section_in_Mb_at_every_0.5_eV_from_528_eV": {"r²SCAN, whole hole": "0.00 0.00 0.00 0.00 0.00 0.01 0.03 0.07 0.14 0.26 0.49 0.78 0.97 1.07 1.09 0.92 0.79 0.74 0.73 0.71 0.67 0.73 0.81 0.79 0.75 0.74 0.66 0.57 0.51 0.48 0.41 0.34 0.29 0.27 0.28 0.31 0.32 0.32 0.33 0.32 0.32"}, "peaks_in_eV_(and_Mb)": {"r²SCAN, whole hole": "534.8 (1.11), 539.1 (0.81)", "r²SCAN, half a hole": "535.1 (1.02), 540.2 (1.00), 545.3 (0.39)", "LAK, whole hole": "534.6 (1.09), 539.1 (0.78)"}, "edge_eV": {"r²SCAN, whole hole": 532.48, "r²SCAN, half a hole": 532.38, "LAK, whole hole": 532.45}, "mean_energy_eV": {"r²SCAN, whole hole": 538.67, "r²SCAN, half a hole": 539.04, "LAK, whole hole": 538.66}}, {"O": "atom 144", "neighbours_(and_how_many_O_each_metal_has)": "Ga at 1.83 Å (4 O), In at 2.11 Å (6 O), In at 2.19 Å (6 O)", "initial-state_shift_in_r²SCAN_eV": -0.5, "cross-section_in_Mb_at_every_0.5_eV_from_528_eV": {"r²SCAN, whole hole": "0.00 0.00 0.00 0.00 0.00 0.01 0.05 0.14 0.33 0.62 0.93 1.17 1.09 0.69 0.45 0.45 0.53 0.60 0.61 0.66 0.76 0.80 0.78 0.77 0.70 0.61 0.51 0.39 0.37 0.40 0.43 0.42 0.36 0.32 0.33 0.35 0.35 0.35 0.35 0.33 0.33"}, "peaks_in_eV_(and_Mb)": {"r²SCAN, whole hole": "533.6 (1.19), 538.4 (0.81), 543.2 (0.43)", "r²SCAN, half a hole": "533.7 (1.20), 538.4 (0.95), 542.8 (0.56)", "LAK, whole hole": "533.6 (1.16), 538.4 (0.79), 543.2 (0.43), 545.6 (0.35)"}, "edge_eV": {"r²SCAN, whole hole": 531.82, "r²SCAN, half a hole": 531.69, "LAK, whole hole": 531.81}, "mean_energy_eV": {"r²SCAN, whole hole": 538.56, "r²SCAN, half a hole": 538.77, "LAK, whole hole": 538.54}}, {"O": "atom 155", "neighbours_(and_how_many_O_each_metal_has)": "Ga at 1.89 Å (5 O), Zn at 2.12 Å (5 O), In at 2.24 Å (6 O), In at 2.33 Å (6 O)", "initial-state_shift_in_r²SCAN_eV": -0.55, "cross-section_in_Mb_at_every_0.5_eV_from_528_eV": {"r²SCAN, whole hole": "0.00 0.00 0.00 0.00 0.01 0.02 0.07 0.15 0.31 0.64 1.01 1.02 0.77 0.57 0.46 0.44 0.52 0.69 0.82 0.92 0.99 1.01 0.96 0.88 0.76 0.65 0.63 0.59 0.52 0.42 0.33 0.27 0.23 0.21 0.22 0.22 0.22 0.23 0.25 0.28 0.32"}, "peaks_in_eV_(and_Mb)": {"r²SCAN, whole hole": "533.2 (1.07), 538.4 (1.01)", "r²SCAN, half a hole": "533.3 (1.09), 538.6 (1.21)", "LAK, whole hole": "533.2 (1.02), 538.4 (0.98)"}, "edge_eV": {"r²SCAN, whole hole": 531.85, "r²SCAN, half a hole": 531.77, "LAK, whole hole": 531.79}, "mean_energy_eV": {"r²SCAN, whole hole": 538.31, "r²SCAN, half a hole": 538.63, "LAK, whole hole": 538.3}}, {"O": "atom 163", "neighbours_(and_how_many_O_each_metal_has)": "Ga at 1.82 Å (4 O), Ga at 1.84 Å (4 O), In at 2.25 Å (6 O)", "initial-state_shift_in_r²SCAN_eV": -0.1, "cross-section_in_Mb_at_every_0.5_eV_from_528_eV": {"r²SCAN, whole hole": "0.00 0.00 0.00 0.00 0.00 0.00 0.02 0.05 0.11 0.26 0.48 0.74 0.94 1.01 1.07 1.02 0.90 0.80 0.80 0.85 0.88 0.83 0.77 0.74 0.64 0.48 0.37 0.35 0.36 0.34 0.31 0.32 0.33 0.30 0.32 0.36 0.37 0.36 0.35 0.35 0.35"}, "peaks_in_eV_(and_Mb)": {"r²SCAN, whole hole": "535.1 (1.07), 537.9 (0.88)", "r²SCAN, half a hole": "535.2 (1.09), 537.6 (1.08), 539.3 (1.07)", "LAK, whole hole": "535.1 (1.06), 537.9 (0.88)"}, "edge_eV": {"r²SCAN, whole hole": 532.48, "r²SCAN, half a hole": 532.57, "LAK, whole hole": 532.44}, "mean_energy_eV": {"r²SCAN, whole hole": 538.6, "r²SCAN, half a hole": 539.02, "LAK, whole hole": 538.57}}, {"O": "atom 82", "neighbours_(and_how_many_O_each_metal_has)": "Ga at 1.88 Å (4 O), Ga at 1.88 Å (4 O), Ga at 1.89 Å (5 O)", "initial-state_shift_in_r²SCAN_eV": 0.47, "cross-section_in_Mb_at_every_0.5_eV_from_528_eV": {"r²SCAN, whole hole": "0.00 0.00 0.00 0.00 0.00 0.00 0.00 0.02 0.06 0.16 0.33 0.55 0.77 1.05 1.30 1.17 0.88 0.88 1.00 0.99 0.82 0.70 0.66 0.59 0.56 0.55 0.52 0.48 0.43 0.37 0.37 0.39 0.39 0.38 0.36 0.35 0.36 0.38 0.37 0.36 0.39"}, "peaks_in_eV_(and_Mb)": {"r²SCAN, whole hole": "535.1 (1.32), 537.2 (1.02)", "r²SCAN, half a hole": "535.3 (1.20), 537.3 (1.24)", "LAK, whole hole": "535.1 (1.27), 537.0 (1.02), 543.8 (0.39)"}, "edge_eV": {"r²SCAN, whole hole": 532.79, "r²SCAN, half a hole": 532.95, "LAK, whole hole": 532.72}, "mean_energy_eV": {"r²SCAN, whole hole": 538.86, "r²SCAN, half a hole": 539.31, "LAK, whole hole": 538.82}}, {"O": "atom 118", "neighbours_(and_how_many_O_each_metal_has)": "Ga at 1.82 Å (4 O), Ga at 1.85 Å (5 O), In at 2.22 Å (6 O)", "initial-state_shift_in_r²SCAN_eV": -0.4, "cross-section_in_Mb_at_every_0.5_eV_from_528_eV": {"r²SCAN, whole hole": "0.00 0.00 0.00 0.00 0.00 0.00 0.01 0.04 0.11 0.23 0.43 0.65 0.79 0.88 0.94 0.92 0.86 0.91 1.01 0.96 0.84 0.80 0.77 0.70 0.63 0.58 0.54 0.48 0.45 0.41 0.36 0.35 0.35 0.34 0.32 0.30 0.29 0.29 0.27 0.28 0.29"}, "peaks_in_eV_(and_Mb)": {"r²SCAN, whole hole": "535.1 (0.95), 537.1 (1.01)", "r²SCAN, half a hole": "537.1 (1.16)", "LAK, whole hole": "535.0 (0.94), 537.0 (0.98)"}, "edge_eV": {"r²SCAN, whole hole": 532.55, "r²SCAN, half a hole": 532.52, "LAK, whole hole": 532.52}, "mean_energy_eV": {"r²SCAN, whole hole": 538.68, "r²SCAN, half a hole": 539.12, "LAK, whole hole": 538.64}}, {"O": "atom 78", "neighbours_(and_how_many_O_each_metal_has)": "Ga at 1.84 Å (4 O), Ga at 1.86 Å (4 O), Zn at 2.01 Å (5 O)", "initial-state_shift_in_r²SCAN_eV": -0.14, "cross-section_in_Mb_at_every_0.5_eV_from_528_eV": {"r²SCAN, whole hole": "0.00 0.00 0.00 0.00 0.00 0.00 0.01 0.05 0.13 0.26 0.44 0.69 0.82 0.79 0.77 0.78 0.76 0.87 1.12 1.23 1.06 0.93 0.84 0.74 0.62 0.51 0.47 0.43 0.43 0.44 0.41 0.35 0.36 0.38 0.39 0.36 0.32 0.31 0.31 0.32 0.31"}, "peaks_in_eV_(and_Mb)": {"r²SCAN, whole hole": "534.0 (0.83), 537.4 (1.24), 544.8 (0.39)", "r²SCAN, half a hole": "535.1 (0.74), 538.5 (1.26)", "LAK, whole hole": "534.0 (0.80), 537.4 (1.20), 544.9 (0.38)"}, "edge_eV": {"r²SCAN, whole hole": 532.46, "r²SCAN, half a hole": 532.54, "LAK, whole hole": 532.43}, "mean_energy_eV": {"r²SCAN, whole hole": 538.82, "r²SCAN, half a hole": 539.28, "LAK, whole hole": 538.8}}, {"O": "atom 143", "neighbours_(and_how_many_O_each_metal_has)": "Zn at 1.89 Å (4 O), In at 2.04 Å (4 O), In at 2.20 Å (6 O)", "initial-state_shift_in_r²SCAN_eV": -0.56, "cross-section_in_Mb_at_every_0.5_eV_from_528_eV": {"r²SCAN, whole hole": "0.00 0.00 0.00 0.03 0.14 0.26 0.35 0.55 0.75 0.81 0.71 0.62 0.54 0.50 0.52 0.51 0.52 0.56 0.58 0.59 0.59 0.53 0.49 0.53 0.58 0.59 0.60 0.62 0.64 0.62 0.57 0.50 0.43 0.42 0.42 0.37 0.31 0.29 0.31 0.32 0.34"}, "peaks_in_eV_(and_Mb)": {"r²SCAN, whole hole": "532.4 (0.81), 537.7 (0.59), 542.1 (0.64)", "r²SCAN, half a hole": "532.4 (0.91), 536.6 (0.69), 542.2 (0.76)", "LAK, whole hole": "532.4 (0.80), 537.7 (0.58), 542.3 (0.62)"}, "edge_eV": {"r²SCAN, whole hole": 530.45, "r²SCAN, half a hole": 530.44, "LAK, whole hole": 530.43}, "mean_energy_eV": {"r²SCAN, whole hole": 538.47, "r²SCAN, half a hole": 538.58, "LAK, whole hole": 538.4}}], "mean_spectrum_of_those_atoms": {"cross-section_in_Mb_at_every_0.5_eV_from_528_eV": {"r²SCAN, whole hole": "0.00 0.00 0.00 0.00 0.02 0.04 0.07 0.13 0.24 0.41 0.60 0.78 0.84 0.82 0.83 0.78 0.72 0.76 0.83 0.86 0.83 0.79 0.76 0.72 0.65 0.59 0.54 0.49 0.46 0.44 0.40 0.37 0.34 0.33 0.33 0.33 0.32 0.32 0.32 0.32 0.33", "r²SCAN, half a hole": "0.00 0.00 0.00 0.01 0.02 0.05 0.10 0.16 0.27 0.41 0.57 0.70 0.73 0.76 0.80 0.79 0.78 0.85 0.94 0.96 0.97 0.99 0.97 0.94 0.87 0.79 0.71 0.65 0.62 0.57 0.51 0.47 0.43 0.41 0.40 0.39 0.37 0.37 0.37 0.37 0.37", "LAK, whole hole": "0.00 0.00 0.00 0.01 0.02 0.04 0.07 0.14 0.25 0.42 0.61 0.76 0.81 0.80 0.80 0.76 0.72 0.74 0.81 0.84 0.80 0.76 0.72 0.68 0.62 0.56 0.52 0.47 0.45 0.43 0.40 0.36 0.34 0.32 0.32 0.32 0.31 0.31 0.31 0.31 0.32"}, "peaks_in_eV_(and_Mb)": {"r²SCAN, whole hole": "534.0 (0.84), 537.4 (0.86)", "r²SCAN, half a hole": "538.5 (0.99)", "LAK, whole hole": "534.0 (0.81), 537.4 (0.84)"}, "edge_eV": {"r²SCAN, whole hole": 532.03, "r²SCAN, half a hole": 531.9, "LAK, whole hole": 532.0}, "mean_energy_eV": {"r²SCAN, whole hole": 538.62, "r²SCAN, half a hole": 538.97, "LAK, whole hole": 538.6}}, "run_times": ["r²SCAN ground state, with core levels and field gradients, in VASP (174 atoms): 784 s on 16 vCPUs (AMD EPYC).", "r²SCAN single point with a core hole, and its absorption at that density, in VASP, 8 runs (174 atoms): 1,578 to 3,202 s each on 16 vCPUs (AMD EPYC, Intel Xeon).", "r²SCAN single point with half a core hole, and its absorption at that density, in VASP, 8 runs (174 atoms): 1,463 to 3,425 s each on 16 vCPUs (AMD EPYC, Intel Xeon).", "LAK single point with a core hole, and its absorption at that density, in VASP, 8 runs (174 atoms): 1,528 to 3,017 s each on 16 vCPUs (AMD EPYC, Intel Xeon).", "LAK ground state, with core levels and field gradients, in VASP (174 atoms): 747 s on 16 vCPUs (AMD EPYC)."]}